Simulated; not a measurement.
{"formula": "Cs3Sc2NpS6", "space_group": "C2/m", "property": "magnetic ordering temperature, exchange couplings and magnons", "method": {"name": "r²SCAN+rVV10 fit to collinear orders' energies, with a classical Monte Carlo", "program": "The DFT code and UppASD 6.0.2", "known_error": "Our tests had too few crystals with such spins to give its error."}, "notes": ["These values belong to the calculated collinear order, which may well not be the real one, and another order would have others.", "The couplings are from the energies of collinear orders, with the relaxed crystal held. 10 runs were made, in cells of up to 24 atoms. The k-meshes have 30 to 45 points.", "The Curie–Weiss temperature is much rougher than an ordering temperature, and can have the wrong sign where couplings compete.", "With the same couplings, quantum spins S would have mean-field and Curie–Weiss temperatures (S + 1)/S times as large as these classical ones.", "The remaining notes are on the crystal's structure and ground state.", "A partly filled 5f shell has several states in r²SCAN, and a calculation can end in one that is up to 0.1 eV per atom above the lowest, with another gap and another ranking of the magnetic orders.", "The ground state's moments on neptunium are the spins alone, without the orbital moments that spin–orbit coupling brings. The real moments on neptunium, and their order, may be quite different, or they may vanish.", "r²SCAN puts the filled 5f levels of neptunium too high and the empty ones too low, so the real gap may be much wider than r²SCAN's.", "r²SCAN+rVV10 can choose the wrong magnetic order, or give one to a crystal that really has none."], "caution": "Some of these results are doubtful; see the notes after them.", "structure": {"cell": {"a": 6.869, "b": 11.893, "c": 8.286, "beta": 106.05}, "sites": [["Cs", "2a", 0, 0, 0], ["Cs", "4g", 0, 0.3356, 0], ["Sc", "4h", 0, 0.1668, 0.5], ["Np", "2d", 0, 0.5, 0.5], ["S", "4i", 0.2071, 0, 0.6767], ["S", "8j", 0.2352, 0.324, 0.6779]], "relaxed_in": "r²SCAN+rVV10", "starting_structure": "a calculated one from the Alexandria database"}, "values": {"neel_temperature_K": null}, "ground_state": {"method": "r²SCAN+rVV10", "program": "dft", "energy_above_hull_meV_per_atom": 14, "magnetic_order": "antiferromagnetic"}, "notes_on_the_results": {"notes": ["Because of the f moments of Np, none of the figures below is given as a value.", "They are fitted to E = −Σ J e·e over pairs of unit vectors, so a positive J favours parallel spins. There are 4 couplings, out to 9.2 Å, which take in those of longer bonds. The fit misses the energies by 0.07 meV per spin, where those energies span 320 meV per spin. The spins are Np 4.0 μB, by the orders' net moments. Spin–orbit coupling is left out, and the functional describes the f moments of Np badly, so what follows may be far from the truth. One of the orders lies 160 meV per spin below the calculated order.", "The chief couplings in meV, each with the first atom's number of such neighbours and how their spins lie: Np–Np +40.7 (4 at 6.87 Å, half opposed), −5.5 (2 at 6.87 Å, opposed), −35.9 (2 at 8.29 Å, opposed), −44.8 (2 at 9.18 Å, parallel).", "All of one atom's couplings add up to: Np −6.76 meV. In such a sum each counts as positive where it favours this order. In the model, parallel spins lie 1.4 meV per spin above this order, with the structure held.", "Cooled in UppASD, the model ends in another collinear order, 160 meV per spin below this order. In that state the Np–Np pairs at 6.87 Å that are opposed in this order have a mean cosine of +1.00, and the Np–Np pairs at 9.18 Å that are parallel in this order have a mean cosine of −1.00.", "In a classical Monte Carlo (UppASD) the cooled state orders at 924 K, against 1210 K in mean field. That state isn't the collinear order that was calculated. The order's stiffness depends on distant couplings, which stand in for all longer ones, so the Monte Carlo's figure is rough. The Curie–Weiss temperature is −37 K for these classical spins."]}, "run_times": {"this_property": ["r²SCAN+rVV10 single point, 10 runs (24 atoms, spin-polarised): from 2.4 min (32 k-points) to 30 min (45 k-points) on 16 vCPUs (Intel Xeon), summing to 80 min.", "UppASD, classical Heisenberg Monte Carlo temperature scan with the model's ground state (2 spins and 10 couplings per cell, supercells of some thousands of spins): 21 s on 16 vCPUs (AMD EPYC).", "Together these used 21 vCPU-hours."]}}